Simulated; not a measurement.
{"formula": "InSnAsSe", "space_group": "P3m1", "property": "effective masses", "method": {"name": "r²SCAN+rVV10 without spin–orbit coupling or phonons, as the bare bands' conductivity masses, averaged over each edge's carriers at 300 K", "program": "The DFT code and BoltzTraP2 26.3.1", "known_error": "In our tests against HSE06 with spin–orbit coupling, r²SCAN's mean masses were 8% off for the electrons of 12 semiconductors and 13% off for the holes of nine, which were mostly too light."}, "notes": ["A carrier's mass is the harmonic mean over directions.", "The distance to the next band is the least at one k-point, among the states within 0.1 eV of the edge.", "Spin–orbit coupling on its heavy atoms can change the masses markedly.", "Coordinates of k are in the reciprocal axes of the conventional cell."], "caution": "The crystal's structure or ground state is in some doubt; see the notes after the results.", "structure": {"cell": {"a": 4.059, "c": 8.163}, "sites": [["In", "1a", 0, 0, 0], ["Sn", "1a", 0, 0, 0.3441], ["As", "1b", "1/3", "2/3", 0.4923], ["Se", "1c", "2/3", "1/3", 0.8485]], "relaxed_in": "r²SCAN+rVV10", "starting_structure": "a calculated one from the Alexandria database"}, "values": {"electron_mass_mₑ": 0.13, "electron_masses_by_direction_mₑ": {"in the ab plane": 0.2, "along c": 0.08}, "electron_density_of_states_mass_mₑ": 0.15, "effective_density_of_conduction_states_at_300_K_per_cm3": 1.5e+18, "conduction_bottom_at": "A", "distance_to_the_next_conduction_band_eV": 1.19, "hole_mass_mₑ": 0.22, "hole_masses_by_direction_mₑ": {"in the ab plane": 0.58, "along c": 0.099}, "hole_density_of_states_mass_mₑ": 0.9, "effective_density_of_valence_states_at_300_K_per_cm3": 2.2e+19, "valence_top_at": "near k = (0.05, 0.03, 0.49)", "distance_to_the_next_valence_band_eV": 0.91}, "ground_state": {"method": "r²SCAN+rVV10", "program": "dft", "energy_above_hull_meV_per_atom": 67, "magnetic_order": "none"}, "notes_on_the_results": {"notes": ["The remaining notes are on the crystal's structure and ground state.", "In r²SCAN+rVV10, a gap as narrow as this crystal's is often half the real one, or less."]}, "run_times": {"this_property": ["r²SCAN+rVV10 single point with band energies, 5 runs (4 atoms, 243 k-points): from 7 s (bands at 1 k-point) to 20 s (bands at 198 k-points) on 4 vCPUs (AMD EPYC), summing to 64 s.", "r²SCAN+rVV10 single point with band energies, 2 runs (4 atoms, 243 k-points, bands at 320 k-points): 7 to 10 s each on 16 vCPUs (AMD EPYC).", "BoltzTraP2, band interpolation and Boltzmann transport (4 atoms, 2 bands, 577 irreducible k-points): 52 s on 4 vCPUs (AMD EPYC).", "Together these used 12 vCPU-minutes."]}}